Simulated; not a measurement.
{"formula": "SrGeAs2", "space_group": "I-42d", "property": "orbital make-up of the electronic states", "method": {"name": "r²SCAN+rVV10, with Löwdin's projections of the states", "program": "our DFT code", "known_error": "In our tests on 61 crystals, our DFT code and VASP agreed within 0.05 eV on a centre and 1 point on a share nine times in ten, but another choice of orbitals often changes a share by 10 to 60% of itself, and typically moves a centre by 0.1 eV, or by 0.3 for an early metal's d and 0.7 for a metal's p."}, "notes": ["Our DFT code projects the states on free atoms' orbitals, made orthogonal by Löwdin's method, and our own script averages over energy, so counts and shares are approximate.", "A shell's centre is the mean energy of the middle 80% of its filled states, over all its element's atoms, and its marks are the means around their 10% and 90% points. Its count includes its share of the bonds, so a formally empty shell has one too.", "Energies are from the valence-band top, and states are counted down to −17 eV. A shell may have gaps between its marks, so its centre is a mean and needn't be a level. Weight in a distant band can pull a mark far out, and the centre too.", "The shares of the highest filled and the lowest empty state are means over any states that are degenerate with them. Those within 0.3 eV can differ, since a flatter band nearby can outweigh that state.", "The rest of the states lies in shells that aren't named, such as most elements' outer s, or in no orbital, as between the atoms. Most metals' empty p shells aren't projected on, so their neighbours' counts and shares take in part of that weight.", "The empty d shell of Sr is projected on for the shares, and not for the counts.", "The d shell of Sr is wide enough to take in part of the neighbours' states, so its weight in the filled states can be too high."], "caution": "The crystal's structure or ground state is in some doubt; see the notes after the results.", "structure": {"cell": {"a": 7.201, "c": 8.122}, "sites": [["Sr", "4a", 0, 0, 0], ["Ge", "4b", 0, 0, 0.5], ["As", "8d", 0.3276, 0.25, 0.125]], "relaxed_in": "r²SCAN+rVV10", "starting_structure": "a calculated one from the Alexandria database"}, "values": {"filled_shells": {"Ge 4s": {"electrons_per_atom": 1.3, "centre_eV": -10.25, "lower_mark_eV": -13.5, "upper_mark_eV": -6.1}, "Ge 4p": {"electrons_per_atom": 2.5, "centre_eV": null, "lower_mark_eV": null, "upper_mark_eV": -2.5}, "As 4s": {"electrons_per_atom": 1.7, "centre_eV": -11.07, "lower_mark_eV": -13.3, "upper_mark_eV": -5.8}, "As 4p": {"electrons_per_atom": 4.0, "centre_eV": -2.97, "lower_mark_eV": -6.4, "upper_mark_eV": -1.3}}, "shares_within_0.3_eV_of_the_valence_band_top_percent": {"As 4p": 90, "Sr 4d": 3, "Ge 4p": 2, "As 4s": 2, "the rest": 3}, "shares_within_0.3_eV_of_the_conduction_band_bottom_percent": {"Sr 4d": 30, "As 4p": 30, "Ge 4s": 28, "As 4s": 3, "Ge 4p": 3, "the rest": 6}, "shares_of_the_highest_filled_state_percent": {"As 4p": 94, "Sr 4d": 3, "Ge 4p": 1, "the rest": 2}, "shares_of_the_lowest_empty_state_percent": {"Sr 4d": 36, "Ge 4s": 29, "As 4p": 23, "As 4s": 3, "Ge 4p": 2, "the rest": 6}}, "ground_state": {"method": "r²SCAN+rVV10", "program": "our DFT code", "energy_above_hull_meV_per_atom": 75, "magnetic_order": "none"}, "notes_on_the_results": {"notes": ["Part of Ge 4p lies far down, among the s bands, which pull its lower mark down to −11.6 eV, and can pull its centre too, which comes out at −5.54 eV, so neither is given as a value.", "The remaining notes are on the crystal's structure and ground state.", "In r²SCAN+rVV10, a gap as narrow as this crystal's is often half the real one, or less."]}, "run_times": {"this_property": ["Our DFT code, r²SCAN+rVV10 single point with density of states, 2 runs (8 atoms, 6×6×6 k-mesh, 11×11×11 k-mesh for the density of states): 21 to 36 s each on 16 vCPUs.", "Of these, the runs added for the analysis of the shells (methods run: r²SCAN+rVV10) used 5.6 vCPU-minutes.", "Of these, the runs added for the analysis of the band edges (methods run: r²SCAN+rVV10) used 9.6 vCPU-minutes.", "A calculation may also rest on runs that weren't added for it."]}}